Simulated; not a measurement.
{"formula": "YAgTeS", "space_group": "P2_1", "property": "effective masses", "method": {"name": "r²SCAN+rVV10 without spin–orbit coupling or phonons, as the bare bands' conductivity masses, averaged over each edge's carriers at 300 K", "program": "The DFT code and BoltzTraP2 26.3.1", "known_error": "In our tests against HSE06 with spin–orbit coupling, r²SCAN's mean masses were 8% off for the electrons of 12 semiconductors and 13% off for the holes of nine, which were mostly too light."}, "notes": ["A carrier's mass is the harmonic mean over directions.", "The distance to the next band is the least at one k-point, among the states within 0.1 eV of the edge.", "Spin–orbit coupling on its heavy atoms can change the masses markedly.", "The remaining notes are on the crystal's structure and ground state.", "r²SCAN+rVV10 puts Cu's and Ag's filled d levels too high, so such a compound's gap is typically 0.6 to 1.1 eV too narrow, and can close."], "structure": {"cell": {"a": 4.334, "b": 6.839, "c": 6.831, "beta": 92.01}, "sites": [["Ag", "2a", 0.0036, 0, 0.2494], ["Y", "2a", 0.2254, 0.4734, 0.2917], ["Te", "2a", 0.2919, 0.1912, 0.944], ["S", "2a", 0.2567, 0.7821, 0.5474]], "relaxed_in": "r²SCAN+rVV10", "starting_structure": "a calculated one from the Open Quantum Materials Database"}, "values": {"electron_mass_mₑ": 0.66, "electron_masses_by_direction_mₑ": {"at 9° from [10−1]": 0.51, "at 17° from [101]": 0.69, "along b": 0.9}, "electron_density_of_states_mass_mₑ": 0.83, "effective_density_of_conduction_states_at_300_K_per_cm3": 1.9e+19, "conduction_bottom_at": "Γ", "distance_to_the_next_conduction_band_eV": 0.09, "hole_mass_mₑ": 0.5, "hole_masses_by_direction_mₑ": {"along b": 0.33, "at 4° from the normal to the bc plane": 0.54, "at 4° from c": 0.88}, "hole_density_of_states_mass_mₑ": 0.51, "effective_density_of_valence_states_at_300_K_per_cm3": 9.2e+18, "valence_top_at": "Γ", "distance_to_the_next_valence_band_eV": 0.48}, "ground_state": {"method": "r²SCAN+rVV10", "program": "dft", "energy_above_hull_meV_per_atom": 92, "magnetic_order": "none"}, "run_times": {"this_property": ["r²SCAN+rVV10 single point with band energies, 3 runs (8 atoms, 48 k-points): from 9 s (bands at 1 k-point) to 22 s (bands at 80 k-points) on 4 vCPUs (Intel Xeon), summing to 47 s.", "r²SCAN+rVV10 single point with band energies, 4 runs (8 atoms, 48 k-points): from 11 s (bands at 275 k-points) to 14 s (bands at 320 k-points) on 16 vCPUs, summing to 50 s.", "BoltzTraP2, band interpolation and Boltzmann transport (8 atoms, 3 bands, 597 irreducible k-points): 25 s on 4 vCPUs (AMD EPYC).", "Together these used 18 vCPU-minutes."]}}